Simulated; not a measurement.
{"formula": "Ca5Au4Ge", "space_group": "P4/mmm", "property": "Mössbauer parameters", "of": {"nucleus": "197Au"}, "method": {"name": "r²SCAN", "program": "dft", "known_error": "Those of linear gold(I) were 11 to 38% too small, and those of square-planar gold(III) up to 1.9 mm/s off, most of all where the measured one is near zero."}, "notes": ["Spin–orbit coupling is left out, which can move the gradients at and beside Au. In our tests it moved some heavy elements' by next to nothing, and Bi's in Bi₂Se₃ by over half.", "The line was fitted to shifts from −1.47 to +2.45 mm/s, so one outside that range may be further off."], "caution": "Some of these results are doubtful; see the notes after them.", "values": {"sites": {"Au1": {"isomer_shift_mm_per_s": null, "quadrupole_splitting_mm_per_s": 0.63, "Vzz_1e21_V_per_m2": 5.94, "asymmetry": 0, "Vzz_axis": "along c"}, "Au2": {"isomer_shift_mm_per_s": null, "quadrupole_splitting_mm_per_s": 0.41, "Vzz_1e21_V_per_m2": 3.85, "asymmetry": 0, "Vzz_axis": "along c"}}}, "structure": {"cell": {"a": 3.589, "c": 18.248}, "sites": [["Ca", "1a", 0, 0, 0], ["Ca", "2g", 0, 0, 0.199], ["Ca", "2g", 0, 0, 0.3991], ["Au", "2h", 0.5, 0.5, 0.0983], ["Au", "2h", 0.5, 0.5, 0.2974], ["Ge", "1d", 0.5, 0.5, 0.5]], "relaxed_in": "r²SCAN", "starting_structure": "a guess, made by putting other elements into a known structure and scaling its cell"}, "ground_state": {"method": "r²SCAN", "program": "dft", "energy_above_hull_meV_per_atom": 58, "magnetic_order": "none"}, "notes_on_the_results": {"notes": ["The parameters are for atoms at rest. Velocities are for the γ ray of 77.3 keV. The splitting has the sign of eQVzz, for the ground level's tabulated quadrupole moment Q of +547 mb (Stone, IAEA, INDC(NDS)-0833, 2021). A site's number counts its element's sites in the structure's order.", "At Au1 the isomer shift comes out as +6.57 mm/s.", "At Au2 the isomer shift comes out as +6.58 mm/s.", "At Au2, a coarser mesh of k-points changes the quadrupole splitting by 0.03 mm/s.", "By Löwdin's projections in the DFT code, Au1's d orbitals hold 9.71 electrons, and dxy + dx²−y² − (dxz + dyz)/2 − dz² is 0.00, with z along the axis of Vzz; Au2's d orbitals hold 9.71 electrons, and dxy + dx²−y² − (dxz + dyz)/2 − dz² is 0.00, with z along the axis of Vzz. These counts move charge from anions to cations, so they compare only between sites with like neighbours, and to about 0.03 electron. A positive imbalance makes Vzz more positive, but uneven p orbitals, which aren't counted, often outweigh it.", "The isomer shift is against a source in Pt, from the density at the nucleus by a straight line that is fitted to the measured shifts of 12 sites. It misses those by nearly a fifth of their range, so the shift isn't given as a value."]}, "run_times": {"this_property": ["r²SCAN single point with electric field gradients (10 atoms, 1,734 k-points): 89 s on 4 vCPUs (Intel Xeon).", "r²SCAN single point with electric field gradients on a coarser k-mesh as a check (10 atoms, 784 k-points): 77 s on 4 vCPUs (Intel Xeon).", "r²SCAN single point (10 atoms, 392 k-points): 31 s on 4 vCPUs (AMD EPYC).", "Together these used 13 vCPU-minutes."]}}